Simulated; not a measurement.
{"material": "amorphous SiO₂/largely crystalline HfO₂ with an oxide layer of 50% In and 50% Nb, at 10.9×10¹⁴ cations/cm²", "family": "thinner and thicker dipole layers between amorphous silica and largely crystalline hafnia", "design": {"dopant": "Nb", "codopant": "In", "share": 50, "cations": 12}, "added_cations_1e14_per_cm2": {"In": 5.44, "Nb": 5.44}, "method": "Learned potentials made this structure. NEP89 quenched the two films, and PET-MAD relaxed them, and then, with every mass set to 25 u, melted the middle of the stack at 5000 K, held it at 3200 K for 4.5 ps, cooled it to 1400 K in 9 ps and then to 100 K, and relaxed it. r²SCAN at 500 eV (PAW, Γ point, dipole correction) then relaxed it for up to 12 steps, towards 0.12 eV/Å. Atoms tagged 0 stayed where the potentials put them, and those tagged 2 moved as one body. The undoped stacks' and crystalline oxides' values were calculated beforehand in the DFT code, with the same PAW files. A threshold shift is the vacuum step of a blank, which is the same stack with a layer of HfO₂, less this stack's. The blank's layer has as many cations as this one. What HSE06 adds to the blank is taken from a blank with eight. No cell was tested for whether bonds still join the silica to the hafnia.", "check_against_measurements": "At this dose the method failed its check. With La, Al and Y, mean shifts from the blank were 0.37 V off, where predicting no shift gives 0.29, though the three came out in the measured order. From the stack with no layer, which wasn't the check's zero, they were 0.20 V off. The measured values were interpolated or scaled from other doses, and the other elements and quantities are unchecked at this one. No measured shift was compared for In. No measured shift was compared for Nb.", "limits": "There is no silicon channel, gate metal or fixed charge, and the layer was put at the interface by hand. The potentials have no explicit long-range electrostatics. PET-MAD's energies favour large dipoles more than r²SCAN's do, so it probably exaggerates differences between layers. The slab's free faces can set its gap. The melt's height is fixed by an assumed volume for each oxide, which the added thickness mostly repeats.", "note": "This is one small glass. Its step scatters from glass to glass by 0.6 to 1.2 V, depending on the layer, so only the mean of many is a prediction. A state's shares are as the DFT code divides it among the atoms, and another division would give other shares.", "zero_of_the_shifts": "The blank only adds HfO₂ to HfO₂, which should shift nothing, yet its vacuum step lies 0.41 ± 0.05 V from that of the stack with no layer, for an unknown cause. So the zero of these shifts is unsure by about that much, and those from the blank were mostly more negative than the measured ones. This layer's mean shift is negative from the blank and positive from the stack with no layer, so the calculation doesn't show which way it moves a threshold.", "threshold_shift_of_all_cells_V": {"mean": -0.185, "standard_error": 0.071, "cells": 127, "mean_from_the_stack_with_no_layer": 0.226}, "r2SCAN": {"vacuum_step_hafnia_less_silica_eV": -0.986, "slab_gap_eV": 3.65, "highest_filled_state_shares": {"O": 0.97, "Si": 0.01, "Hf": 0.01, "In": 0.0, "Nb": 0.01}, "lowest_empty_state_shares": {"O": 0.35, "Si": 0.01, "Hf": 0.04, "In": 0.05, "Nb": 0.55}, "threshold_shift_V": -0.824, "largest_force_left_eV_per_angstrom": 0.107, "dopants": {"In": {"effective_coordination_number": 4.97, "oxygen_bond_angstrom": 2.142, "share_of_its_oxygens_on_Si": 0.34, "share_of_its_oxygens_on_Hf": 0.62}, "Nb": {"effective_coordination_number": 4.73, "oxygen_bond_angstrom": 1.916, "share_of_its_oxygens_on_Si": 0.33, "share_of_its_oxygens_on_Hf": 0.41}}, "Si_O_Si_bridges": 39, "oxygens_on_one_Si": 18, "O_O_bonds": 0}, "structure_from_the_learned_potentials": {"cell_angstrom": [10.5, 10.5, 31.0], "elements": "O Si Si Si O O O Si O O O Si Si O Si O Si Si Si O Si O O Si O O O Si Si O O O O O Si O O Si O O Si O O O O Si O O Si O O O O Si O Si O O O Si Si O O Si O O O O O O O O Hf O O Hf O O O O Hf O O Hf Hf O Hf O O O Hf O Hf O O O O O Hf O Hf O O O Hf O O Hf O O Hf Hf O O Hf O O O O Hf Hf O O O O Hf O Hf O O Hf O O O Hf O O O Hf O Hf O O Hf O O In O In Nb O O O Nb O Nb In Nb O O O O O O In In O O Nb O O In O O O O O O O Nb", "tags": "111000111110010001101110010110011100010110000011001010110000011100100001212122111212211222111112212121112212111121222211221111222212112222221121111111111111111111111111111111111111", "positions_angstrom": [[6.703, 4.332, 11.952], [3.952, 9.885, 12.994], [6.38, 7.356, 9.269], [1.159, 3.825, 6.075], [6.919, 7.622, 6.091], [6.469, 1.469, 6.312], [10.38, 4.191, 10.039], [10.299, 2.852, 10.948], [8.906, 9.532, 13.183], [0.708, 8.691, 13.91], [9.819, 1.585, 17.412], [8.874, 3.632, 6.4], [10.361, 4.846, 8.576], [2.926, 0.627, 13.475], [3.841, 4.795, 5.879], [1.033, 4.197, 7.662], [7.846, 0.888, 6.99], [7.132, 0.759, 10.046], [4.562, 9.732, 10.066], [4.77, 3.497, 5.48], [7.522, 2.884, 12.073], [10.067, 1.586, 9.939], [3.676, 8.525, 13.766], [8.081, 8.376, 6.975], [1.217, 0.791, 8.312], [9.125, 3.146, 12.035], [1.856, 8.238, 7.493], [6.503, 6.634, 15.443], [0.248, 0.111, 9.528], [8.982, 2.022, 6.694], [10.392, 9.069, 8.944], [4.498, 5.81, 11.879], [5.415, 8.359, 10.069], [7.153, 2.069, 13.382], [2.26, 1.358, 7.209], [3.602, 4.779, 7.478], [3.718, 9.927, 8.702], [10.064, 9.784, 14.282], [2.317, 4.683, 5.287], [7.94, 10.207, 10.924], [3.224, 1.173, 18.424], [7.567, 8.204, 8.534], [1.594, 2.268, 6.06], [10.159, 4.002, 5.449], [4.715, 6.122, 5.557], [6.066, 3.047, 6.363], [8.902, 7.786, 11.205], [5.56, 0.477, 10.029], [0.318, 7.854, 7.968], [0.245, 6.421, 8.742], [0.093, 10.013, 11.103], [8.157, 9.908, 6.433], [3.216, 7.452, 17.341], [4.162, 3.597, 8.42], [1.13, 2.652, 11.891], [5.493, 5.017, 10.965], [7.372, 3.883, 5.839], [3.384, 2.216, 8.021], [7.768, 0.681, 8.575], [3.17, 9.232, 7.326], [5.41, 7.195, 6.567], [4.547, 4.114, 9.951], [6.646, 6.102, 10.311], [9.134, 9.33, 11.57], [5.585, 6.609, 8.082], [2.811, 0.039, 6.433], [3.64, 9.761, 11.382], [9.612, 7.793, 6.847], [8.996, 4.578, 7.723], [4.389, 8.449, 6.635], [5.712, 3.369, 7.935], [5.549, 7.87, 15.904], [4.193, 0.01, 25.285], [5.502, 9.12, 18.359], [5.666, 0.011, 23.9], [2.773, 10.389, 21.533], [2.901, 8.767, 25.657], [8.186, 7.009, 23.705], [9.652, 9.79, 15.811], [6.999, 8.622, 22.051], [0.003, 8.706, 19.79], [8.189, 3.51, 23.707], [1.746, 8.712, 22.134], [4.194, 3.51, 25.287], [6.778, 5.263, 24.191], [4.188, 8.882, 21.528], [0.53, 5.294, 20.276], [5.661, 7.011, 23.898], [0.094, 1.76, 25.708], [0.094, 8.761, 25.71], [8.396, 3.15, 18.119], [3.025, 10.292, 17.614], [8.46, 3.415, 21.598], [7.104, 1.809, 22.051], [7.311, 3.662, 19.864], [2.94, 0.011, 23.699], [5.341, 8.759, 25.713], [3.011, 4.585, 16.926], [9.445, 3.51, 25.288], [9.82, 5.929, 13.29], [1.527, 5.265, 24.186], [1.39, 10.201, 20.081], [9.548, 5.204, 21.753], [9.43, 8.681, 21.448], [1.531, 1.762, 24.184], [0.41, 7.014, 23.895], [6.883, 6.883, 20.105], [6.781, 1.76, 24.193], [9.58, 1.678, 21.673], [9.971, 3.5, 19.788], [5.751, 8.574, 20.319], [8.333, 6.877, 21.548], [5.665, 3.511, 23.901], [7.025, 5.184, 22.043], [1.53, 8.763, 24.183], [0.414, 0.012, 23.894], [0.092, 5.262, 25.71], [5.339, 5.262, 25.714], [4.855, 4.998, 18.479], [3.153, 3.689, 21.614], [9.443, 7.011, 25.287], [8.192, 0.004, 23.707], [3.808, 0.758, 19.937], [6.606, 10.41, 20.357], [1.598, 2.907, 15.052], [8.24, 0.057, 21.538], [2.938, 3.513, 23.703], [9.448, 0.008, 25.287], [8.152, 5.263, 25.661], [8.154, 1.763, 25.662], [4.98, 3.832, 16.694], [2.898, 5.267, 25.657], [2.044, 1.855, 21.874], [2.462, 4.454, 19.895], [6.779, 8.761, 24.191], [2.934, 7.02, 23.701], [0.413, 3.513, 23.895], [2.902, 1.764, 25.656], [4.19, 7.012, 25.286], [5.342, 1.76, 25.713], [3.002, 7.085, 21.578], [1.65, 7.165, 20.013], [8.152, 8.76, 25.663], [5.653, 5.17, 20.397], [0.383, 6.729, 15.91], [4.878, 3.224, 20.771], [9.507, 6.493, 17.419], [4.285, 5.412, 21.901], [5.845, 1.731, 19.682], [4.407, 9.043, 16.91], [2.323, 5.935, 13.922], [6.653, 6.855, 13.803], [4.482, 2.117, 17.934], [1.542, 1.856, 13.591], [9.584, 6.691, 19.674], [8.78, 0.073, 17.409], [1.118, 3.634, 17.025], [6.102, 1.023, 14.722], [7.473, 1.303, 18.304], [1.055, 5.523, 18.22], [9.348, 0.055, 19.63], [7.458, 0.494, 15.902], [5.097, 2.502, 15.156], [5.33, 5.439, 15.385], [4.294, 6.56, 13.738], [0.399, 1.576, 20.005], [1.841, 2.077, 18.453], [0.104, 0.806, 13.955], [3.027, 5.926, 18.385], [7.204, 2.247, 10.632], [1.701, 5.327, 22.064], [8.037, 6.386, 12.38], [6.883, 3.76, 17.106], [7.804, 6.519, 16.303], [4.844, 10.412, 15.738], [9.455, 8.706, 18.043], [9.644, 4.304, 17.052], [4.27, 6.898, 19.904], [5.444, 10.496, 13.196], [0.724, 6.783, 14.159]]}, "structure_after_r2SCAN": {"cell_angstrom": [10.5, 10.5, 31.0], "elements": "O Si Si Si O O O Si O O O Si Si O Si O Si Si Si O Si O O Si O O O Si Si O O O O O Si O O Si O O Si O O O O Si O O Si O O O O Si O Si O O O Si Si O O Si O O O O O O O O Hf O O Hf O O O O Hf O O Hf Hf O Hf O O O Hf O Hf O O O O O Hf O Hf O O O Hf O O Hf O O Hf Hf O O Hf O O O O Hf Hf O O O O Hf O Hf O O Hf O O O Hf O O O Hf O Hf O O Hf O O In O In Nb O O O Nb O Nb In Nb O O O O O O In In O O Nb O O In O O O O O O O Nb", "tags": "111000111110010001101110010110011100010110000011001010110000011100100001212122111212211222111112212121112212111121222211221111222212112222221121111111111111111111111111111111111111", "positions_angstrom": [[6.633, 4.33, 11.952], [3.908, 9.876, 12.958], [6.384, 7.359, 9.265], [1.159, 3.825, 6.075], [6.919, 7.622, 6.091], [6.469, 1.469, 6.312], [10.364, 4.211, 10.037], [10.266, 2.853, 10.907], [8.846, 9.52, 13.173], [0.678, 8.677, 13.793], [9.723, 1.588, 17.292], [8.874, 3.632, 6.4], [10.361, 4.846, 8.576], [2.909, 0.629, 13.416], [3.841, 4.795, 5.879], [1.033, 4.197, 7.662], [7.846, 0.888, 6.99], [7.091, 0.815, 10.024], [4.558, 9.73, 10.062], [4.77, 3.497, 5.48], [7.482, 2.901, 12.015], [10.034, 1.61, 9.877], [3.609, 8.544, 13.777], [8.081, 8.376, 6.975], [1.217, 0.791, 8.312], [9.088, 3.136, 11.986], [1.856, 8.238, 7.493], [6.405, 6.612, 15.326], [0.216, 0.125, 9.506], [8.982, 2.022, 6.694], [10.392, 9.069, 8.944], [4.471, 5.887, 11.779], [5.438, 8.374, 10.066], [7.127, 2.033, 13.29], [2.26, 1.358, 7.209], [3.602, 4.779, 7.478], [3.718, 9.927, 8.702], [10.06, 9.779, 14.208], [2.317, 4.683, 5.287], [7.89, 10.324, 10.968], [3.098, 1.152, 18.235], [7.567, 8.204, 8.534], [1.594, 2.268, 6.06], [10.159, 4.002, 5.449], [4.715, 6.122, 5.557], [6.066, 3.047, 6.363], [8.782, 7.87, 11.128], [5.524, 0.504, 10.025], [0.318, 7.854, 7.968], [0.245, 6.421, 8.742], [0.024, 10.055, 11.084], [8.157, 9.908, 6.433], [3.04, 7.434, 17.159], [4.162, 3.597, 8.42], [1.12, 2.641, 11.8], [5.47, 5.025, 10.939], [7.372, 3.883, 5.839], [3.384, 2.216, 8.021], [7.768, 0.681, 8.575], [3.17, 9.232, 7.326], [5.41, 7.195, 6.567], [4.528, 4.094, 9.951], [6.658, 6.092, 10.291], [9.062, 9.387, 11.552], [5.585, 6.609, 8.082], [2.811, 0.039, 6.433], [3.599, 9.711, 11.35], [9.612, 7.793, 6.847], [8.996, 4.578, 7.723], [4.389, 8.449, 6.635], [5.712, 3.369, 7.935], [5.455, 7.826, 15.832], [4.024, -0.028, 25.083], [5.262, 9.113, 18.21], [5.496, -0.026, 23.698], [2.617, 10.345, 21.332], [2.731, 8.73, 25.455], [8.016, 6.972, 23.504], [9.697, 9.805, 15.746], [6.831, 8.573, 21.861], [-0.117, 8.65, 19.643], [8.019, 3.473, 23.505], [1.571, 8.676, 21.92], [4.024, 3.473, 25.086], [6.608, 5.226, 23.99], [4.025, 8.846, 21.336], [0.371, 5.248, 20.108], [5.491, 6.974, 23.696], [-0.075, 1.722, 25.506], [-0.076, 8.724, 25.508], [8.235, 3.144, 17.94], [2.866, 10.305, 17.378], [8.306, 3.393, 21.411], [6.923, 1.781, 21.819], [7.182, 3.708, 19.675], [2.77, -0.026, 23.497], [5.172, 8.722, 25.511], [2.866, 4.572, 16.761], [9.276, 3.473, 25.086], [9.76, 5.933, 13.083], [1.357, 5.227, 23.984], [1.251, 10.167, 19.876], [9.394, 5.165, 21.594], [9.269, 8.656, 21.278], [1.361, 1.725, 23.983], [0.24, 6.976, 23.693], [6.735, 6.853, 19.905], [6.611, 1.723, 23.991], [9.414, 1.642, 21.482], [9.834, 3.47, 19.624], [5.59, 8.529, 20.132], [8.174, 6.843, 21.361], [5.496, 3.474, 23.699], [6.865, 5.157, 21.853], [1.36, 8.726, 23.982], [0.245, -0.025, 23.692], [-0.078, 5.224, 25.509], [5.169, 5.224, 25.512], [4.72, 4.992, 18.282], [3.011, 3.659, 21.412], [9.274, 6.974, 25.086], [8.022, -0.033, 23.505], [3.674, 0.714, 19.745], [6.473, 10.344, 20.163], [1.539, 2.906, 14.952], [8.096, 0.011, 21.343], [2.768, 3.476, 23.502], [9.279, -0.029, 25.085], [7.982, 5.226, 25.459], [7.985, 1.726, 25.46], [4.832, 3.795, 16.513], [2.728, 5.229, 25.455], [1.883, 1.822, 21.664], [2.32, 4.436, 19.704], [6.609, 8.724, 23.989], [2.764, 6.983, 23.5], [0.243, 3.476, 23.693], [2.732, 1.726, 25.454], [4.021, 6.975, 25.084], [5.172, 1.723, 25.512], [2.852, 7.049, 21.39], [1.521, 7.124, 19.819], [7.982, 8.723, 25.462], [5.511, 5.139, 20.196], [0.287, 6.647, 15.708], [4.728, 3.192, 20.559], [9.433, 6.464, 17.248], [4.134, 5.37, 21.708], [5.717, 1.68, 19.525], [4.239, 9.022, 16.716], [2.251, 5.9, 13.714], [6.569, 6.914, 13.704], [4.356, 2.096, 17.751], [1.522, 1.855, 13.5], [9.444, 6.656, 19.543], [8.712, 0.055, 17.287], [0.973, 3.608, 16.894], [6.057, 0.995, 14.608], [7.363, 1.307, 18.18], [0.894, 5.506, 18.048], [9.222, 0.004, 19.447], [7.419, 0.432, 15.795], [5.014, 2.467, 14.97], [5.237, 5.413, 15.218], [4.207, 6.575, 13.653], [0.266, 1.55, 19.822], [1.725, 2.062, 18.297], [0.091, 0.789, 13.832], [2.889, 5.915, 18.212], [7.155, 2.328, 10.544], [1.546, 5.287, 21.869], [7.95, 6.443, 12.296], [6.728, 3.718, 16.916], [7.706, 6.453, 16.176], [4.794, 10.406, 15.606], [9.353, 8.642, 17.893], [9.504, 4.267, 16.873], [4.12, 6.858, 19.721], [5.422, 10.446, 13.095], [0.663, 6.758, 13.973]]}, "run_times": ["melt and quench of 2 cells with the learned potential PET-MAD, 64 runs (180 atoms): 2,372 to 5,645 s each on 4 vCPUs (AMD EPYC, Intel Xeon).", "r²SCAN relaxation, 128 runs (180 atoms): 135 to 1,018 s each on 16 vCPUs (AMD EPYC, Intel Xeon).", "HSE06 single point, 4 runs (180 atoms): 771 to 895 s each on 16 vCPUs (AMD EPYC)."]}